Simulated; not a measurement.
{"formula": "K2PbCeBr8", "space_group": "P2/m", "property": "relaxed structure and formation energy", "method": {"name": "r²SCAN+rVV10", "program": "dft", "known_error": "On compounds with a large volume per atom in our tests, it missed measured formation enthalpies by 0.06 eV per atom and volumes by 1.7% on average. Its competing phases and elements may have used any of our builds. Put on one zero, their energies agreed within 0.13 meV per atom in nine of ten, but about one magnetic run in fifty ended in another state."}, "notes": ["The values with spin–orbit coupling rest on a further run, with no atom moved. All the others leave it out. In our tests on four compounds of Pb, formation energies lay 0.12 eV per atom below measured enthalpies on average without the coupling, and 0.03 below with it.", "The hull is built from a list of measured and predicted phases of these elements, in the same method. Most of those were relaxed by a learned potential and then loosely by DFT, which in a few left the potential's cell as it was.", "Without spin–orbit coupling, which lowers free atoms of Tl, Pb, Bi and Po, the cohesive energy is too high.", "A label such as Br1 counts that element's sites, in the structure's order.", "The formation energy is relative to bcc K, fcc Pb, fcc Ce and solid Br₂.", "Our list of phases has no other structure of this formula, so none was compared.", "r²SCAN leaves the 4f electron of trivalent Ce at the Fermi level, which can make an insulator a metal. A partly filled 4f shell has several states in r²SCAN, and a calculation can end in one that is up to 0.1 eV per atom above the lowest.", "Without spin–orbit coupling, the gap in r²SCAN+rVV10 of a compound of Pb, Bi or Po can be far wider than the real one, as it is in PbTe and Bi₂Te₃."], "caution": "Some of these results are doubtful; see the notes after them.", "values": {"formation_energy_eV_per_atom": -1.61, "energy_above_hull_meV_per_atom": 79, "cohesive_energy_eV_per_atom": 3.37, "band_gap_eV": 0.45, "gap_is_direct": true, "least_direct_gap_eV": 0.45, "density_g_per_cm3": 3.92, "volume_Å3_per_atom": 37.6, "magnetic_order": "none", "formation_energy_with_spin_orbit_eV_per_atom": -1.587, "band_gap_with_spin_orbit_eV": 0.37, "least_direct_gap_with_spin_orbit_eV": 0.39, "dimensions_of_bonding": 3, "is_polar": false, "nearest_neighbours_Å": {"Ce–Br": 2.77, "Pb–Br": 2.9, "K–Br": 3.13}, "neighbours": {"K": "6 Br (2 at 3.13, 2 at 3.27 and 2 at 3.29 Å) [KBr₆ octahedron, angles 82 to 99°]", "Pb": "6 Br (2 at 2.90 and 4 at 3.10 Å) [PbBr₆ octahedron, angles 76 to 104°]", "Ce": "6 Br (2 at 2.77 and 4 at 2.80 Å) [CeBr₆ octahedron, angles 86 to 94°]", "Br1": "1 Pb at 2.90 Å and 2 K at 3.13 Å", "Br2": "1 Ce at 2.77 Å and 2 K at 3.27 Å", "Br3": "1 Ce at 2.80 Å, 1 Pb at 3.10 Å and 1 K at 3.29 Å"}, "lowest_mixture_of_other_formulas": [{"formula": "K2CeBr6", "space_group": "P2_1/c", "share_of_atoms": 0.75, "formation_energy_eV_per_atom": -1.9, "structure_is_from": "Alexandria"}, {"formula": "PbBr2", "space_group": "Pnma", "share_of_atoms": 0.25, "formation_energy_eV_per_atom": -1.055, "structure_is_from": "the Materials Project"}], "energy_above_that_mixture_meV_per_atom": 79}, "structure": {"cell": {"a": 6.545, "b": 8.987, "c": 7.67, "beta": 90.22}, "sites": [["K", "2i", 0, 0.2478, 0], ["Pb", "1g", 0.5, 0, 0.5], ["Ce", "1h", 0.5, 0.5, 0.5], ["Br", "2m", 0.2604, 0, 0.181], ["Br", "2n", 0.2834, 0.5, 0.1896], ["Br", "4o", 0.2513, 0.2716, 0.6297]], "relaxed_in": "r²SCAN+rVV10", "before_relaxation": {"source": "a calculated one from the Alexandria database", "space_group": "P2/m", "cell": {"a": 7.117, "b": 9.194, "c": 7.629, "beta": 92.61}, "sites": [["K", "2i", 0, 0.2456, 0], ["Pb", "1g", 0.5, 0, 0.5], ["Ce", "1h", 0.5, 0.5, 0.5], ["Br", "2m", 0.2536, 0, 0.1819], ["Br", "2n", 0.2788, 0.5, 0.1898], ["Br", "4o", 0.2783, 0.2743, 0.6335]]}}, "notes_on_the_results": {"notes": ["DFT reaches this structure both by itself and after a learned potential has taken the relaxation's first steps. No distortion of lower symmetry was looked for, except any that an order of spins or orbitals brings, so the crystal may be unstable against one.", "With a gap as narrow as this crystal's, r²SCAN+rVV10 can put the wrong valley lowest, as it does in Ge.", "Through its 6 Br, Pb shares edges with 2 Ce. Through its 6 Br, Ce shares edges with 2 Pb. That count leaves out K.", "No moments survive from a start with parallel spins.", "The band gap is direct, at the zone-boundary point k = (0.5, 0.5, 0). The conduction bands are as low at the zone-boundary point k = (0.5, 0, 0), to within 0.01 eV. Here k is in the reciprocal axes of the conventional cell.", "Spin–orbit coupling changes the gap by at most a third, and on average narrows the direct gaps by under a third of the least one, so the bands are taken not to be inverted by it.", "Its Ce comes out tetravalent, with no moment, which is doubtful in a compound without N, O, F or Cl: in our tests Ce was trivalent in all 30 such compounds that had a gap and a measured structure, though most of their formulas ask for that. So the real crystal, if it exists, may have moments on Ce, and then a narrower gap or none, whatever the method's usual error."]}, "run_times": {"relaxation_and_ground_state": ["The learned potential PET-MAD, first guess at the structure, which DFT may not use (12 atoms): 21 s on 4 vCPUs (Intel Xeon).", "r²SCAN+rVV10 single point, 3 runs (12 atoms): from 19 s (36 k-points) to 37 s (24 k-points, spin-polarised) on 4 vCPUs (Intel Xeon), summing to 85 s.", "r²SCAN+rVV10 single point, 2 runs (12 atoms, 128 k-points): 11 to 20 s each on 16 vCPUs (Intel Xeon).", "r²SCAN+rVV10 relaxation, 5 runs (12 atoms): from 5 s (90 k-points, 2 steps) to 29 s (48 k-points, 11 steps) on 16 vCPUs, summing to 77 s.", "r²SCAN+rVV10 single point with band energies, 3 runs (12 atoms, 54 k-points): from 5 s (bands at 32 k-points) to 21 s (bands at 103 k-points) on 16 vCPUs, summing to 37 s.", "r²SCAN+rVV10+SOC single point with band energies, 2 runs (12 atoms, 36 k-points): 8 s (bands at 14 k-points) and 29 s (with a search for the band edges over many further k-points) on 16 vCPUs.", "Together these used 56 vCPU-minutes."]}}